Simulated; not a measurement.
{"formula": "C9H6N2O3", "space_group": "P2_1/c", "property": "electric field gradients and quadrupole couplings", "method": {"name": "r²SCAN+rVV10", "program": "dft", "known_error": "In our tests on 74 crystals, 83 quadrupole couplings of various elements lay typically 10% from the measured ones, and within 25% four times in five, though small ones can be far off."}, "notes": ["The gradients are for atoms at rest. Vzz is the tensor's principal value of largest size. A coupling is the size of eQVzz/h, for the isotope's tabulated quadrupole moment Q (Stone, IAEA, INDC(NDS)-0833, 2021). A site's number counts its element's sites in the structure's order.", "Our tests had no ²H, and no ¹⁴N in a molecule. Where water or a CH₃, NH₃ or NH₄ group turns, a measured coupling is an average, and can be far smaller.", "The remaining notes are on the crystal's structure and ground state.", "In a crystal of molecules, the gap in r²SCAN+rVV10 was typically 35 to 45% narrower than by G₀W₀ in our tests."], "caution": "Some of these results are doubtful; see the notes after them.", "structure": {"cell": {"a": 7.829, "b": 8.707, "c": 13.123, "beta": 121.64}, "sites": [["C", "4e", 0.0047, 0.0685, 0.138], ["C", "4e", 0.0688, 0.7005, 0.4317], ["C", "4e", 0.2487, 0.6981, 0.5385], ["C", "4e", 0.2779, 0.0735, 0.0047], ["C", "4e", 0.3421, 0.5842, 0.2857], ["C", "4e", 0.3586, 0.56, 0.577], ["C", "4e", 0.3887, 0.2104, 0.0421], ["C", "4e", 0.4239, 0.7168, 0.3562], ["C", "4e", 0.4495, 0.0503, 0.8175], ["H", "4e", 0.0166, 0.1944, 0.6019], ["H", "4e", 0.1412, 0.0647, 0.2251], ["H", "4e", 0.1924, 0.5909, 0.2069], ["H", "4e", 0.311, 0.6989, 0.091], ["H", "4e", 0.338, 0.6775, 0.8311], ["H", "4e", 0.3873, 0.1532, 0.764], ["O", "4e", 0.0306, 0.1848, 0.829], ["O", "4e", 0.2046, 0.0666, 0.4977], ["O", "4e", 0.3718, 0.1057, 0.4106], ["N", "4e", 0.0961, 0.0651, 0.8963], ["N", "4e", 0.3101, 0.1447, 0.4751]], "relaxed_in": "r²SCAN+rVV10", "starting_structure": "a measured one from the Crystallography Open Database"}, "values": {"sites": {"C1": {"Vzz_1e21_V_per_m2": -2.82, "asymmetry": 0.13}, "C2": {"Vzz_1e21_V_per_m2": 3.11, "asymmetry": 0.29}, "C3": {"Vzz_1e21_V_per_m2": 2.99, "asymmetry": 0.28}, "C4": {"Vzz_1e21_V_per_m2": -1.93, "asymmetry": 0.51}, "C5": {"Vzz_1e21_V_per_m2": 3.2, "asymmetry": 0.24}, "C6": {"Vzz_1e21_V_per_m2": 2.65, "asymmetry": 0.47}, "C7": {"Vzz_1e21_V_per_m2": -2.59, "asymmetry": 0.99}, "C8": {"Vzz_1e21_V_per_m2": 3.02, "asymmetry": 0.31}, "C9": {"Vzz_1e21_V_per_m2": 3.0, "asymmetry": 0.31}, "H1": {"Vzz_1e21_V_per_m2": 2.9, "asymmetry": 0.06, "isotope": "2H", "quadrupole_coupling_size_MHz": 0.2, "highest_NQR_line_MHz": 0.153}, "H2": {"Vzz_1e21_V_per_m2": 2.78, "asymmetry": 0.09, "isotope": "2H", "quadrupole_coupling_size_MHz": 0.192, "highest_NQR_line_MHz": 0.148}, "H3": {"Vzz_1e21_V_per_m2": 2.8, "asymmetry": 0.04, "isotope": "2H", "quadrupole_coupling_size_MHz": 0.193, "highest_NQR_line_MHz": 0.147}, "H4": {"Vzz_1e21_V_per_m2": 2.9, "asymmetry": 0.06, "isotope": "2H", "quadrupole_coupling_size_MHz": 0.201, "highest_NQR_line_MHz": 0.154}, "H5": {"Vzz_1e21_V_per_m2": 2.79, "asymmetry": 0.05, "isotope": "2H", "quadrupole_coupling_size_MHz": 0.193, "highest_NQR_line_MHz": 0.147}, "H6": {"Vzz_1e21_V_per_m2": 2.88, "asymmetry": 0.07, "isotope": "2H", "quadrupole_coupling_size_MHz": 0.199, "highest_NQR_line_MHz": 0.153}, "O1": {"Vzz_1e21_V_per_m2": 25.1, "asymmetry": 0.48, "isotope": "17O", "quadrupole_coupling_size_MHz": 15.6, "highest_NQR_line_MHz": 4.48}, "O2": {"Vzz_1e21_V_per_m2": -22.1, "asymmetry": 0.61, "isotope": "17O", "quadrupole_coupling_size_MHz": 13.7, "highest_NQR_line_MHz": 3.86}, "O3": {"Vzz_1e21_V_per_m2": -21.8, "asymmetry": 0.65, "isotope": "17O", "quadrupole_coupling_size_MHz": 13.5, "highest_NQR_line_MHz": 3.79}, "N1": {"Vzz_1e21_V_per_m2": 3.37, "asymmetry": 0.44, "Vzz_axis": "towards a neighbouring O", "isotope": "14N", "quadrupole_coupling_size_MHz": 1.66, "highest_NQR_line_MHz": 1.43}, "N2": {"Vzz_1e21_V_per_m2": -2.27, "asymmetry": 0.05, "Vzz_axis": "at 62° to its shortest bond (to O)", "isotope": "14N", "quadrupole_coupling_size_MHz": 1.12, "highest_NQR_line_MHz": 0.856}}}, "ground_state": {"method": "r²SCAN+rVV10", "program": "dft", "energy_above_hull_meV_per_atom": 487, "magnetic_order": "none"}, "notes_on_the_results": {"notes": ["By Löwdin's projections, N1's p orbital along the axis of Vzz holds 1.03 electrons, and the two across it 1.26 each on average; N2's p orbital along the axis of Vzz holds 1.13 electrons, and the two across it 1.05 each on average. These counts move charge from anions to cations, so they compare only between sites with like neighbours, and to about 0.03 electron. In our tests such counts followed large changes of a gradient, but not always those of about 10%.", "Where the asymmetry is near 1, Vzz's sign and axis say little."]}, "run_times": {"this_property": ["r²SCAN+rVV10 single point with electric field gradients (80 atoms, 60 k-points): 18 s on 16 vCPUs (AMD EPYC).", "r²SCAN+rVV10 single point (80 atoms, 60 k-points): 35 s on 16 vCPUs (AMD EPYC).", "Together these used 14 vCPU-minutes."]}}